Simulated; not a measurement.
{"formula": "GdAl2", "space_group": "Fd-3m", "property": "relaxed structure and ground state", "method": {"name": "revPBE+D3", "program": "dft", "in_general": "The crystal is relaxed with density functional theory in a plane-wave PAW code, using revPBE+D3, with spin. That is revPBE, a GGA functional, with the D3(BJ) correction for dispersion forces. DFT starts from a learned potential's guess (PET-MAD or PET-OMat) where that lies near the starting structure, and from the starting structure too where the guess goes far. A few collinear magnetic orders are tried wherever a moment survives, and the relaxation keeps the starting symmetry unless such an order lowers it. All this is at 0 K, for perfectly ordered crystals, without zero-point energy, spin–orbit coupling or a Hubbard U."}, "values": {"volume_Å3_per_atom": 19.46, "density_g_per_cm3": 6.01, "formation_energy_eV_per_atom": -0.559, "band_gap_eV": 0.0, "magnetic_order": "ferromagnetic", "net_spin_moment_μB_per_formula_unit": 7.4, "largest_atomic_spin_moment_μB": 7.17}, "structure": {"origin_choice": 2, "cell": {"a": 7.759}, "sites": [["Gd", "8a", 0.125, 0.125, 0.125], ["Al", "16d", 0.5, 0.5, 0.5]], "relaxed_in": "revPBE+D3", "starting_structure": "a calculated one from the Materials Project", "before_relaxation": {"space_group": "Fd-3m", "origin_choice": 2, "cell": {"a": 7.884}, "sites": [["Gd", "8a", 0.125, 0.125, 0.125], ["Al", "16d", 0.5, 0.5, 0.5]]}}, "notes_on_the_results": {"notes": ["Relaxed GdAl₂: space group Fd-3m, 6 atoms in the primitive cell, 19.46 Å³ per atom, 6.01 g/cm³", "Neighbours: Gd has 12 Al at 3.22 Å and 4 Gd at 3.36 Å. Al has 6 Al at 2.74 Å and 6 Gd at 3.22 Å [icosahedron].", "Formation energy: −0.559 eV per atom, from hcp Gd (space group P6_3/mmc, antiferromagnetic in revPBE+D3, unlike the real metal) and fcc Al (space group Fm-3m).", "Magnetism: ferromagnetic, with a net moment of 7.40 μB per formula unit (μ₀M = 1.478 T). The moments within atomic spheres, whose radii are about 0.4 of each atom's shortest bond and so grow with it, are Gd 7.17 μB.", "This is the lowest state found from six collinear starts. On the structure relaxed from parallel spins, rougher runs with fewer k-points give the states these energies in meV per Gd, by the share of Gd–Gd pairs that are opposed: parallel, 0; 1/4 at 3.36 Å and 7/12 at 6.43 Å, +17.3; 1/4 at 3.36 Å and 3/4 at 6.43 Å, +21; half at 3.36 Å and half at 6.43 Å, +30; all at 3.36 Å and all at 6.43 Å, +31. With each relaxed and with the full k-points, the best other state lies 16.8 meV per Gd higher. The list leaves out further states, from +48 up.", "Band gap (revPBE+D3): none, so it is a metal. The density of states at the Fermi level, averaged over about 0.1 eV, is 0.50 per eV per atom. Its spin polarisation is 37%, in favour of the minority spin."]}, "run_times": {"this_calculation": ["revPBE+D3 single point, 10 runs (spin-polarised): from 6 s (6 atoms, 4×4×4 k-mesh) to 20 s (12 atoms, 216 k-points, light settings) on 4 vCPUs (AMD EPYC), summing to 2.0 min.", "revPBE+D3 single point, 3 runs (spin-polarised): from 6 s (12 atoms, 512 k-points) to 15 s (24 atoms, 108 k-points, light settings) on 16 vCPUs (AMD EPYC), summing to 35 s.", "revPBE+D3 relaxation (6 atoms, 7×7×7 k-mesh, spin-polarised, 4 steps): 12 s on 4 vCPUs (AMD EPYC).", "revPBE+D3 relaxation, 2 runs (spin-polarised): 11 s (12 atoms, 512 k-points, 5 steps) and 21 s (24 atoms, 96 k-points, 4 steps) on 16 vCPUs.", "revPBE+D3 single point with band energies (6 atoms, 1,024 k-points, bands at 72 k-points, spin-polarised): 20 s on 4 vCPUs (AMD EPYC).", "s-dftd3, D3 dispersion energies at several volumes (6 atoms): 1 s on 4 vCPUs (Intel Xeon).", "Together these used 28 vCPU-minutes."]}}